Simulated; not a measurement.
{"formula": "InGa3P4", "space_group": "P-43m", "property": "point defect", "of": {"defect": "Si on Ga's site"}, "method": {"name": "HSE06 supercell at one k-point, with the atoms held where r²SCAN left them after a search in PBEsol, and corrected for its size", "program": "VASP 6.6.1, with our DFT code for the band gap and the permittivities, and pydefect 0.10.1 for the correction", "known_error": "Twenty donors' levels were 0.13 eV from measured ones on average, but the eight deeper than 0.1 eV were 0.3 off and the worst 1.2."}, "notes": ["Charges from +1 to −1 were calculated, in a supercell of 48 atoms whose images lie 9.6 Å apart. There, at one mean-value k-point, away from Γ, VASP relaxed eight defect structures with PBEsol, and then, with r²SCAN, the best at each charge that the defect held. A relaxation stops, often at its first step in the second functional, once it is predicted to gain under 4 meV more in the first or 8 meV in the second, and that gain is counted. One that runs out of steps may have up to 50 meV left. The size correction (after Kumagai and Oba) uses a static permittivity of 11.9.", "A DX centre isn't ruled out, since the search has missed that deep state of charge −1 in other such donors. Only the nearest neighbours are listed, so longer bonds may be left out.", "A shallow level's depth isn't the hybrid's own, since the model takes its mass and permittivity from the study in r²SCAN.", "The remaining notes are on the crystal's structure and ground state.", "The gap in r²SCAN is typically 20 to 30% too narrow, by our tests."], "caution": "Some of these results are doubtful; see the notes after them.", "structure": {"cell": {"a": 5.566}, "sites": [["In", "1a", 0, 0, 0], ["Ga", "3c", 0, 0.5, 0.5], ["P", "4e", 0.2602, 0.2602, 0.2602]], "relaxed_in": "r²SCAN", "starting_structure": "an ordered model of a disordered alloy, made by putting other elements into a structure from the Materials Project or the Crystallography Open Database and relaxing it with the learned potential PET-OMat"}, "values": {"host_band_gap_eV": 2.04, "stable_charges": [1, 0], "transition_levels": [{"charges": "+1/0", "above_valence_band_eV": 2.03, "below_conduction_band_eV": 0.02, "kind": "shallow donor"}]}, "ground_state": {"method": "r²SCAN", "program": "our DFT code", "energy_above_hull_meV_per_atom": 25, "magnetic_order": "none"}, "repeats": [{"of": "the study of a defect in HSE06", "report": ["Our DFT code repeated one HSE06 run for each charge that counts, on the structure that was picked from VASP's runs, with its own PAW files. Counting from the valence-band top, it has (+1/0) shallow, about 0.017 eV from the conduction-band bottom by a hydrogen-like model (shallow, about 0.017 eV from the conduction-band bottom by a hydrogen-like model). VASP's values are in brackets. Any hydrogen-like estimate comes from our DFT code's own mass. The gap, the step from the supercell's k-point to the true valence-band top and the permittivity weren't repeated. Our DFT code's orbitals weren't examined, so VASP's runs decide which states count. A shallow level is a hydrogen-like estimate, and the search for a deeper state wasn't repeated.", "VASP finds no acceptor level, and the states that our DFT code repeated give none.", "The repeat doesn't remove any doubt that the notes give."], "run_times": {"this_calculation": ["Our DFT code, HSE06 single point, 3 runs (48 atoms, 1 k-point): from 31 s (charged cell) to 35 s on 16 vCPUs (AMD EPYC), summing to 1.7 min.", "pydefect, finite-size charge corrections, 2 runs: 2 to 3 s each on 4 vCPUs (Intel Xeon).", "Our DFT code, r²SCAN single point with band energies (8 atoms, 108 k-points, bands at 26 k-points): 8 s on 4 vCPUs (AMD EPYC).", "Together these used 28 vCPU-minutes."]}}], "notes_on_the_results": {"notes": ["VASP then ran HSE06 on three of the defect's structures and on the perfect cell, with the atoms held. Those are the states that were stable in r²SCAN or might become so, and the hybrid hasn't tested any other charge. The valence-band top is the perfect cell's highest level, moved by r²SCAN's step from its k-point to the true top, and the gap of 2.0 eV is HSE06's by our DFT code.", "As the Fermi level rises through the gap, the defect's charge goes from +1 to 0. (+1/0) is shallow: no deeper state of its electron was found, and a hydrogen-like model with a calculated band mass of 0.18 free-electron masses binds it by roughly 0.017 eV. No negative state was found to be stable in the gap (though the crossing (+1/−1) lies only 0.28 eV inside the conduction band).", "Counting from the valence-band top, the study from r²SCAN's energies, in the same gap, has (+1/0) shallow, about 0.017 eV from the conduction-band bottom by a hydrogen-like model.", "At a charge of +1, it has 4 P at 2.29 Å, where Ga had 4 P at 2.38 Å.", "In HSE06 some of the charge is in a band at a charge of 0, so that state is left out.", "These further numbers aren't settled. A state at a charge of 0 isn't counted, since some of the charge is in a band. If it is counted, then by HSE06's own states, at +1, 0 and −1, (+1/0) lies 0.09 eV inside the conduction band. The energy of so spread an electron depends on the cell. At its one k-point, the perfect crystal's lowest empty level lies 0.51 eV above the conduction-band bottom, and the electron gains up to 0.13 eV by exchange with itself."]}, "run_times": {"this_property": ["Our DFT code, r²SCAN single point (8 atoms, 54 k-points): 6 s on 4 vCPUs (AMD EPYC).", "Our DFT code, HSE06 single point with band energies (8 atoms, 54 k-points, bands at 1 k-point): 13 s on 16 vCPUs (AMD EPYC).", "Our DFT code, r²SCAN single point with band energies (8 atoms, 108 k-points, bands at 4 k-points): 6 s on 4 vCPUs (AMD EPYC).", "Our DFT code, r²SCAN DFPT Γ-point phonons, permittivity and Born charges with their ground state (8 atoms, 5×5×5 k-mesh, 7×7×7 k-mesh for the density and further k-points of its own for the field's response): 20 s on 16 vCPUs (AMD EPYC).", "pydefect, finite-size charge corrections, 9 runs: 2 to 4 s each on 4 vCPUs, summing to 20 s.", "Its runs, timed or not, include those on the perfect crystal, and the semilocal search for the defect's structures."]}}